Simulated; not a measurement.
{"formula": "C14H12Cl2N2O", "space_group": "P-1", "property": "orbital make-up of the electronic states", "method": {"name": "r²SCAN+rVV10, with Löwdin's projections of the states", "program": "our DFT code", "known_error": "In our tests on 61 crystals, our DFT code and VASP agreed within 0.05 eV on a centre and 1 point on a share nine times in ten, but another choice of orbitals often changes a share by 10 to 60% of itself, and typically moves a centre by 0.1 eV, or by 0.3 for an early metal's d and 0.7 for a metal's p."}, "notes": ["Our DFT code projects the states on free atoms' orbitals, made orthogonal by Löwdin's method, and our own script averages over energy, so counts and shares are approximate.", "A shell's centre is the mean energy of the middle 80% of its filled states, over all its element's atoms, and its marks are the means around their 10% and 90% points. Its count includes its share of the bonds, so a formally empty shell has one too.", "What a shell has below the lowest energy that is counted, as in the 2s bands of N, O and F, is left out, so its count can be short.", "Energies are from the valence-band top, and states are counted down to −12 eV. A shell may have gaps between its marks, so its centre is a mean and needn't be a level. Weight in a distant band can pull a mark far out, and the centre too.", "The shares of the highest filled and the lowest empty state are means over any states that are degenerate with them. Those within 0.3 eV can differ, since a flatter band nearby can outweigh that state.", "The rest of the states lies in shells that aren't named, such as most elements' outer s, or in no orbital, as between the atoms.", "The remaining notes are on the crystal's structure and ground state.", "In a crystal of molecules, the gap in r²SCAN+rVV10 was typically 35 to 45% narrower than by G₀W₀ in our tests."], "structure": {"cell": {"a": 7.856, "b": 8.613, "c": 11.106, "alpha": 97.51, "beta": 105.1, "gamma": 112.99}, "sites": [["C", "2i", 0.0484, 0.3792, 0.2189], ["C", "2i", 0.044, 0.2658, 0.6336], ["C", "2i", 0.0588, 0.3251, 0.4285], ["C", "2i", 0.1206, 0.8298, 0.6381], ["C", "2i", 0.13, 0.8879, 0.4335], ["C", "2i", 0.1306, 0.7765, 0.8373], ["C", "2i", 0.1412, 0.4264, 0.3496], ["C", "2i", 0.1375, 0.3688, 0.5642], ["C", "2i", 0.1858, 0.151, 0.9425], ["C", "2i", 0.2116, 0.9371, 0.5655], ["C", "2i", 0.2355, 0.8225, 0.9767], ["C", "2i", 0.2633, 0.6903, 0.034], ["C", "2i", 0.3306, 0.9875, 0.0626], ["C", "2i", 0.4463, 0.2936, 0.1566], ["H", "2i", 0.0472, 0.0326, 0.9041], ["H", "2i", 0.1084, 0.4559, 0.1574], ["H", "2i", 0.0999, 0.3041, 0.7382], ["H", "2i", 0.1605, 0.2629, 0.9733], ["H", "2i", 0.2489, 0.1693, 0.8656], ["H", "2i", 0.2721, 0.4873, 0.6138], ["H", "2i", 0.347, 0.0548, 0.6161], ["H", "2i", 0.352, 0.7392, 0.1388], ["H", "2i", 0.3574, 0.3442, 0.194], ["H", "2i", 0.4305, -0.0012, 0.1552], ["H", "2i", 0.4587, 0.6073, 0.8795], ["H", "2i", 0.5377, 0.2641, 0.2332], ["O", "2i", 0.2026, 0.5353, 0.979], ["N", "2i", 0.2118, 0.878, 0.7679], ["N", "2i", 0.3186, 0.1345, 0.0529], ["Cl", "2i", 0.247, 1.0177, 0.3449], ["Cl", "2i", 0.3621, 0.6137, 0.4197]], "relaxed_in": "r²SCAN+rVV10", "starting_structure": "a measured one from the Crystallography Open Database"}, "values": {"filled_shells": {"C 2p": {"electrons_per_atom": 2.7, "centre_eV": -5.55, "lower_mark_eV": -9.7, "upper_mark_eV": -1.6}, "H 1s": {"electrons_per_atom": 0.7, "centre_eV": -6.0, "lower_mark_eV": -9.7, "upper_mark_eV": -3.2}, "O 2p": {"electrons_per_atom": 4.6, "centre_eV": -3.28, "lower_mark_eV": -6.6, "upper_mark_eV": -0.5}, "N 2p": {"electrons_per_atom": 3.2, "centre_eV": -4.47, "lower_mark_eV": -8.8, "upper_mark_eV": -0.7}, "Cl 3p": {"electrons_per_atom": 5.1, "centre_eV": -3.78, "lower_mark_eV": -7.1, "upper_mark_eV": -2.0}}, "shares_within_0.3_eV_of_the_valence_band_top_percent": {"C 2p": 50, "N 2p": 27, "O 2p": 15, "H 1s": 5, "Cl 3p": 1, "the rest": 2}, "shares_within_0.3_eV_of_the_conduction_band_bottom_percent": {"C 2p": 77, "N 2p": 15, "Cl 3p": 3, "O 2p": 1, "the rest": 4}, "shares_of_the_highest_filled_state_percent": {"C 2p": 46, "N 2p": 33, "O 2p": 12, "H 1s": 6, "Cl 3p": 1, "the rest": 2}, "shares_of_the_lowest_empty_state_percent": {"C 2p": 78, "N 2p": 14, "Cl 3p": 3, "H 1s": 1, "the rest": 4}}, "ground_state": {"method": "r²SCAN+rVV10", "program": "our DFT code", "energy_above_hull_meV_per_atom": 305, "magnetic_order": "none"}, "notes_on_the_results": {"notes": ["The remaining notes are on the crystal's structure and ground state.", "Its volume ends 6% smaller than in the measured structure from which it began. The calculation leaves out thermal and zero-point expansion."]}, "run_times": {"this_property": ["Our DFT code, r²SCAN+rVV10 single point with density of states (62 atoms, 48 k-points, 384-point k-mesh for the density of states): 3.4 min on 16 vCPUs (AMD EPYC)."]}}